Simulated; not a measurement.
{"formula": "K3Ac3SnS8", "space_group": "R-3m", "property": "Bader charges", "method": {"name": "r²SCAN+rVV10, with Bader's analysis of the density", "program": "our DFT code", "known_error": "In our tests on over 100 crystals, our DFT code's and VASP's mean charges of an element differed by 0.01 e in the median, and by about 0.3 e at most, in perchlorates, where our DFT code's match a calculation with all the electrons."}, "notes": ["Sites are numbered by element in the order of the structure's list, and are given only where an element's atoms differ by 0.05 e or more.", "A Bader charge is not an oxidation state: in a salt it's usually smaller, and in an alloy it also counts how the atoms share the space.", "Our own script averages the atoms' charges, and gives any maximum of the density on a bond between two like atoms of a non-metal or metalloid to those atoms.", "The values leave out spin–orbit coupling.", "The remaining notes are on the crystal's structure and ground state.", "The gap in r²SCAN+rVV10 is typically 20 to 30% too narrow, by our tests."], "values": {"mean_charges_e": {"K": 0.82, "Ac": 2.07, "Sn": 1.68, "S": -1.29}, "charges_of_unlike_sites_e": {"S1": -1.42, "S2": -1.25}, "mean_basin_volumes_Å3": {"K": 21.9, "Ac": 25.5, "Sn": 15.7, "S": 36.1}}, "structure": {"cell": {"a": 8.555, "c": 22.156}, "sites": [["K", "9d", 0.5, 0, 0.5], ["Ac", "9e", 0.5, 0, 0], ["Sn", "3a", 0, 0, 0], ["S", "6c", 0, 0, 0.2603], ["S", "18h", 0.1472, 0.8528, 0.0669]], "relaxed_in": "r²SCAN+rVV10", "starting_structure": "a calculated one from the Alexandria database"}, "ground_state": {"method": "r²SCAN+rVV10", "program": "our DFT code", "energy_above_hull_meV_per_atom": 92, "magnetic_order": "none"}, "notes_on_the_results": {"notes": ["The basins leave out 5% of the cell, where the density is under 0.001 electrons per bohr³."]}, "run_times": {"this_property": ["Our DFT code, r²SCAN+rVV10 single point with Bader charges (15 atoms, 108 k-points): 53 s on 4 vCPUs (Intel Xeon)."]}}